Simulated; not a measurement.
{"reaction": "Li(C5Me5) → Li + C5Me5", "what": "Loss of C5Me5 from (pentamethylcyclopentadienyl)lithium as a radical, in the gas", "ligands": {"C5Me5": "pentamethylcyclopentadienyl"}, "about": "Each species is calculated as one uncharged molecule in vacuum, in its lowest form found, whatever its form in a real solid, liquid or vapour. Molecules are chosen to fill series, and some have never been made.", "series": ["Loss of C5Me5 from M(C5Me5) as a radical, in the gas", "Loss of X from LiX as a radical, in the gas"], "method": {"program": "The DFT code, in Gaussian basis sets, with all electrons and scalar relativity (X2C).", "structures": "Shapes, conformers and spins were searched with the learned potential OrbMol-v2. The lowest few of each spin were then relaxed in PBE0-D3(BJ), which also gave the harmonic vibrations. That used x2c-TZVPPall on C and H, and the energies' basis on other atoms.", "energies": "Single points on those structures, each with a search for lower electronic states, in x2c-TZVPPall (quadruple zeta from K on) with added diffuse functions, and with no counterpoise correction. Open shells are unrestricted, and so is a singlet where that lowers it. Each species has the spin that is lowest in ωB97M-V, which is the main method. ωB97M(2) is a double hybrid.", "CCSD(T)": "On restricted Hartree–Fock orbitals, in x2c-TZVPPall, plus MP2's change on going to x2c-QZVPPall with added diffuse functions. Hf to Hg instead have cc-pwCVTZ-PP and cc-pwCVQZ-PP, with core potentials. The valence is correlated, with any shells just under it, and the rest is frozen. It isn't extrapolated to a complete basis.", "thermal_terms": "An ideal gas at 1 bar, of rigid rotors with PBE0-D3(BJ)'s unscaled harmonic vibrations. The entropy of modes under about 100 cm⁻¹ is damped by Grimme's formula. Only one conformer counts, so entropies and free energies of floppy molecules are rough. All the methods share these terms, and the spin–orbit shift.", "charges_and_bond_orders": "Intrinsic charges and spin populations come from the DFT code's own form of intrinsic atomic orbitals, and bond orders are Wiberg–Mayer indices in similar orbitals.", "spin_orbit_coupling": "Only degenerate radicals' first-order lowering is counted, from their PBE0 orbitals, or for a free atom from the DFT code's built-in PBE atom."}, "check_against_measurements": "This reaction counts as unchecked, as the check had too few cases like it. On 36 measured main-group bond enthalpies (nearly all to H, halogens or alkyls, and none of them to Ga or In), ωB97M-V is off by a mean of 10 kJ/mol (3.1%), and passes the marks that were set beforehand.", "check_of_the_search": "Of 139 random reactions that were searched again, with 2.5 times the effort and other random starts, 0 of 263 species and 2 of 32 saddles came out over 4 kJ/mol lower. The largest fall in a barrier was 41 kJ/mol (13%). The reaction enthalpies moved by a mean of 0.1 kJ/mol (0.04%). That leaves out 1 whose repeat hadn't ended.", "products_less_reactants": {"enthalpy_at_298_K_kJ_per_mol": {"ωB97M-V": 311.0, "PBE0-D3(BJ)": 292.1, "r²SCAN-D4": 281.5, "ωB97M(2)": 307.1, "CCSD(T)": 311.2}, "agreement": "The 5 values agree on its sign. They span 30 kJ/mol, or 10% of ωB97M-V's.", "its_parts_kJ_per_mol": {"ωB97M-V electronic energy": 319.6, "spin–orbit shift": 0.0, "PBE0-D3(BJ) zero-point energy": -14.3, "heating to 298 K": 5.6}, "PBE0-D3(BJ)_entropy_at_298_K_J_per_mol_K": 137, "ωB97M-V_Gibbs_energy_at_1_bar_kJ_per_mol": {"298 K": 270, "500 K": 243, "700 K": 216}, "D3(BJ)_dispersion's_part_of_PBE0's_value_kJ_per_mol": 4.9}, "the_broken_bond_in_PBE0-D3(BJ)": {"ligand": "C5Me5", "binds": "by 5 of its 5 possible donor atoms", "distances_Å": {"Li–C": [2.072, 2.073, 2.073, 2.073, 2.073]}, "sum_of_those_bonds'_orders": 0.2, "ligand's_intrinsic_charge_e": -0.93, "ligand's_Bader_charge_e": -0.86, "electronic_energy_to_part_the_unrelaxed_fragments_kJ_per_mol": 325, "their_relaxation_afterwards_kJ_per_mol": {"the rest": 0, "the ligand": -25}}, "ceilings_on_the_rate": {"method": "A rough ceiling, as no path was searched: the equilibrium constant, times the rate at which the two products would rejoin if every collision of hard spheres 5 Å across did so, and at most kT/h. A barrier to rejoining, a change of spin or the need to line up makes the real rate lower, perhaps by powers of ten. It's the forward rate alone, in the high-pressure limit, so a small molecule at a reactor's pressure can be far slower, and a surface far faster. The rates aren't checked against measurements, and an error of 10 kJ/mol changes one 8-fold at 300 °C. The methods share their entropies, whose error can be tenfold too, and isn't in the spread.", "200 °C": {"log10_of_the_rate_per_s": {"ωB97M-V": -17.1, "PBE0-D3(BJ)": -15.0, "r²SCAN-D4": -13.8, "ωB97M(2)": -16.6, "CCSD(T)": -17.1}, "spread_across_methods_in_powers_of_ten": 3.3, "in_ωB97M-V": {"set_by": "the products' parting", "ΔH_kJ_per_mol": 312, "log10_of_the_prefactor_of_exp(−ΔH/RT)_per_s": 17.4}}, "300 °C": {"log10_of_the_rate_per_s": {"ωB97M-V": -11.1, "PBE0-D3(BJ)": -9.4, "r²SCAN-D4": -8.4, "ωB97M(2)": -10.8, "CCSD(T)": -11.1}, "spread_across_methods_in_powers_of_ten": 2.7, "in_ωB97M-V": {"set_by": "the products' parting", "ΔH_kJ_per_mol": 313, "log10_of_the_prefactor_of_exp(−ΔH/RT)_per_s": 17.4}}, "400 °C": {"log10_of_the_rate_per_s": {"ωB97M-V": -6.9, "PBE0-D3(BJ)": -5.5, "r²SCAN-D4": -4.7, "ωB97M(2)": -6.6, "CCSD(T)": -7.0}, "spread_across_methods_in_powers_of_ten": 2.3, "in_ωB97M-V": {"set_by": "the products' parting", "ΔH_kJ_per_mol": 313, "log10_of_the_prefactor_of_exp(−ΔH/RT)_per_s": 17.3}}}, "species": [{"species": "Li(C5Me5)", "name": "(pentamethylcyclopentadienyl)lithium", "formula": "C10H15Li", "spin": "singlet", "starts_relaxed": {"by the learned potential": 24, "by DFT, until clearly higher": 1}, "in_PBE0-D3(BJ)": {"bonds_to_the_centre": [{"ligand": "C5Me5", "count": 1, "binds": "by 5 of its 5 possible donor atoms", "distances_Å": {"Li–C": [2.072, 2.073, 2.073, 2.073, 2.073]}, "sum_of_those_bonds'_orders": 0.2, "ligand's_intrinsic_charge_e": -0.93}], "centre's_charge_e": {"intrinsic": 0.94, "Bader": 0.86}, "dipole_moment_D": 3.34, "highest_filled_level_eV": -5.2, "orbital_gap_eV": 4.41, "zero_point_energy_kJ_per_mol": 584.8, "entropy_at_298_K_J_per_mol_K": 442, "strongest_harmonic_infrared_bands_[cm⁻¹,km/mol]": [[612, 99], [1475, 54], [3024, 315], [3080, 103], [3109, 130]], "atoms_Å": "Li 0.000 0.000 0.000; C 1.861 2.639 0.020; C 1.722 1.153 -0.063; C 1.782 0.249 1.028; C 1.996 0.616 2.460; C 1.701 -1.069 0.509; C 1.814 -2.332 1.301; C 1.588 -0.979 -0.902; C 1.564 -2.130 -1.855; C 1.601 0.394 -1.256; C 1.590 0.942 -2.646; H 2.909 2.950 -0.043; H 1.332 3.145 -0.790; H 1.471 3.033 0.961; H 3.061 0.669 2.709; H 1.550 -0.114 3.140; H 1.567 1.591 2.701; H 1.420 -2.216 2.313; H 1.274 -3.158 0.833; H 2.857 -2.653 1.403; H 1.095 -3.014 -1.417; H 1.018 -1.891 -2.770; H 2.574 -2.426 -2.158; H 1.138 1.935 -2.692; H 2.604 1.038 -3.050; H 1.037 0.299 -3.335"}}, {"species": "Li", "name": "lithium atom", "formula": "Li", "spin": "doublet", "⟨S²⟩_in_ωB97M-V": 0.75, "in_PBE0-D3(BJ)": {"centre's_intrinsic_spin_population": 1.0, "dipole_moment_D": 0.0, "highest_filled_level_eV": -3.81, "orbital_gap_eV": 3.04, "zero_point_energy_kJ_per_mol": 0.0, "entropy_at_298_K_J_per_mol_K": 139, "atoms_Å": "Li 0.000 0.000 0.000"}}, {"species": "C5Me5", "name": "pentamethylcyclopentadienyl radical", "formula": "C10H15", "smiles": "C[C]1C(C)=C(C)C(C)=C1C", "spin": "doublet", "⟨S²⟩_in_ωB97M-V": 0.767}], "run_times": ["search over shapes, conformers and spins, with the learned potential OrbMol-v2, 2 runs (25 to 26 atoms): 55 to 125 s each on 4 vCPUs (AMD EPYC).", "PBE0-D3(BJ) relaxations and vibrations, in the DFT code, 2 runs (25 to 26 atoms): 130 to 180 s each on 8 vCPUs (AMD EPYC).", "single points in four functionals, with PBE0's charges and bond orders, in the DFT code, 2 runs (25 to 26 atoms): 133 to 156 s each on 8 vCPUs (AMD EPYC).", "PBE0-D3(BJ) relaxations and vibrations, in the DFT code (1 atoms): 8 s on 4 vCPUs (AMD EPYC).", "single points in four functionals, with PBE0's charges and bond orders, in the DFT code (1 atoms): 13 s on 4 vCPUs (AMD EPYC).", "CCSD(T) in a triple-zeta basis, and MP2 in a quadruple-zeta one, in the DFT code, 2 runs (25 to 26 atoms): 27 to 71 s each on one H200.", "CCSD(T) in a triple-zeta basis, and MP2 in a quadruple-zeta one, in the DFT code (1 atoms): 5 s on 4 vCPUs (AMD EPYC).", "PBE0-D3(BJ) single points of the two unrelaxed fragments, in the DFT code (25 atoms): 24 s on 8 vCPUs (AMD EPYC)."]}